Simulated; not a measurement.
{"material": "amorphous Sb₂Se₃", "nominal_atomic_percent": {"Sb": 40.0, "Se": 60.0}, "how_its_cells_were_made": "A learned potential (a NEP) cooled 6 melts of about 100 atoms (starting temperature 1200 K) at 0.7 to 2.1 K/ps, under 0.3 GPa, and another, PET-MAD, annealed them. VASP, in r²SCAN+rVV10 without spin, then relaxed each glass's atoms and volume at 0 K. The melts were cooled under a load, which was chosen to bring six trial glasses near their measured densities. So fast a quench leaves more disorder than a real glass has, and the composition may really crystallise or unmix.", "cells": 6, "density": {"method": "The volume that VASP's r²SCAN+rVV10 gave after the learned potential's quench.", "known_error": "It was about 4% under the measured density in 32 chalcogenide glasses and films.", "g_per_cm3": 5.2}, "thermal_conductivity": {"method": "Calculated by the harmonic theory of Allen and Feldman, in r²SCAN+rVV10 without spin, by our plane-wave PAW DFT code. That relaxed each cell's atoms again at its volume, to 0.003 eV/Å, and found its force constants by perturbation theory, at 300 eV and Γ. They were interpolated to 4×4×4 wavevectors, with the long-ranged forces of the Born charges. Those forces are left out in cell 4, where the filled and empty levels at that k-point, which may be a defect's, lie within 0.5 eV, and the levels there are smeared by 0.05 eV. A mode's diffusivity sums its couplings to the others by the heat flux, and we gave that sum's delta function a Gaussian's standard deviation of 0.32 to 0.33 meV, which is four spacings of the lower half of the modes. The modes have Bose–Einstein statistics, and the structure is frozen at every temperature. Anharmonicity, the long free paths of sound waves, any electrons' heat and a film's interfaces are left out.", "known_error": "It usually reads low, and it failed its check on changes. For about 35 chalcogenide glasses and films at room temperature, it gave a median of about 0.75 of the measured value, and 0.6 to 1.15 for eight in ten. Most bulk selenides read about 0.7, as did Ge₂Sb₂Te₅, the best-measured film, while one laboratory's films and two Te-rich glasses mostly read high. It followed the changes among bulk Ge–Ga–Se glasses, but among like tellurides it did worse than assuming none. Other temperatures are unchecked, and many such glasses soften or crystallise below 600 K.", "numerical_tests": "In tests on about ten chalcogenide cells, another k-point moved the value at 300 K by up to 4%, and the recommended 500 eV by about 1% at most. Leaving out the Born charges' forces lowered it by 2 to 6%. VASP's force constants, with our own sum, gave 7% more in one cell. Twice the atoms moved GeSe₂'s by −1 ± 3%.", "cautions": ["Some of these results are doubtful; see the notes after them."], "at_300_k_w_per_m_k": 0.181, "its_standard_error_over_the_cells": 0.006, "by_cell_at_300_k_w_per_m_k": {"1": 0.207, "2": 0.166, "3": 0.189, "4": 0.177, "5": 0.173, "6": 0.173}, "thermal_diffusivity_at_300_k_mm2_per_s": 0.139, "by_temperature_w_per_m_k": {"100 K": 0.16, "150 K": 0.172, "200 K": 0.177, "250 K": 0.179, "300 K": 0.181, "400 K": 0.182, "500 K": 0.183, "600 K": 0.183}, "notes_on_the_results": {"cautions": ["In cells 1 and 6, some interpolated modes away from Γ are imaginary, and are left out."]}}, "minimum_thermal_conductivity": {"method": "Cahill and Pohl's formula, for comparison, with the speeds of sound from Voigt's averages of VASP's r²SCAN+rVV10 elastic constants. For those a learned potential proposed how the ions follow a strain.", "known_error": "It reads high. For about 35 chalcogenides, the value at 300 K was a median 1.3 times the measured one, and 1.1 to 2.1 for eight in ten. Such cells' Young's moduli average about 14% under the measured ones, so the speeds are probably a little low.", "longitudinal_and_transverse_speeds_km_per_s": [2.22, 1.17], "at_300_k_w_per_m_k": 0.26, "at_high_temperature_w_per_m_k": 0.26}, "thermodynamics": {"method": "Our harmonic sums over the same r²SCAN+rVV10 modes of our DFT code, at constant volume.", "known_error": "They weren't checked against measurements. They leave out anharmonicity, expansion, the glass transition and the configurational entropy.", "heat_capacity_j_per_g_k": {"100 K": 0.2, "150 K": 0.229, "200 K": 0.241, "250 K": 0.247, "300 K": 0.251, "400 K": 0.255, "500 K": 0.256, "600 K": 0.257}, "vibrational_entropy_at_300_k_j_per_k_and_mole_of_atoms": 45.4, "zero_point_energy_mev_per_atom": 21.5}, "vibrations": {"method": "Our sums over the same harmonic r²SCAN+rVV10 modes and Allen–Feldman diffusivities of our DFT code, with the cells pooled. A participation ratio is 1 where all atoms share a mode's energy equally.", "known_error": "They weren't checked against measurements. In four cells of various glasses, VASP's wavenumbers agreed within about 5 cm⁻¹ (root mean square). So small a cell describes the lowest band poorly, and overstates a localised mode's participation ratio.", "columns": ["per cent of the modes", "their mean diffusivity in mm²/s", "per cent of the conductivity at 300 K", "their mean participation ratio at Γ", "per cent of the infrared intensity at Γ, by the Born charges of cells 1, 2, 3, 5 and 6"], "by_wavenumber_per_cm": {"0 to 20": [3.0, 0.469, 10.6, 0.43, 0.5], "20 to 40": [10.1, 0.282, 21.3, 0.49, 2.7], "40 to 60": [12.9, 0.196, 18.8, 0.49, 4.5], "60 to 80": [12.7, 0.15, 14.1, 0.46, 6.7], "80 to 100": [11.3, 0.121, 10.1, 0.41, 9.0], "100 to 120": [8.1, 0.086, 5.1, 0.31, 7.8], "120 to 140": [3.8, 0.051, 1.4, 0.12, 9.3], "140 to 160": [4.2, 0.062, 1.9, 0.13, 11.8], "160 to 180": [7.9, 0.089, 5.0, 0.26, 24.8], "180 to 200": [9.5, 0.087, 5.7, 0.32, 12.1], "200 to 220": [11.4, 0.062, 4.8, 0.28, 8.3], "220 to 240": [4.8, 0.035, 1.1, 0.15, 2.5], "240 to 260": [0.1, 0.003, 0.0, 0.03, 0.1]}}, "dielectric_response": {"method": "Perturbation theory in r²SCAN+rVV10 by our DFT code, on one shifted k-point, with the ions' part from the harmonic modes at Γ. One soft mode can dominate that part in a cell, so these are medians over cells 1, 2, 3, 5 and 6.", "known_error": "These weren't checked against measurements, and defect levels in a quenched cell's gap can inflate them. In 99 chalcogenide cells the electronic constant was a median 6% above that of a method in VASP, and the static one 9%. In cell 6, the program warned that the k-points may be too few for this response.", "electronic_dielectric_constant": 10.4, "static_dielectric_constant": 28.9, "mean_born_charges_e": {"Sb": 3.18, "Se": -2.12}}, "notes_on_the_results": {"remarks": ["1 of the 6 melts showed Bragg peaks at first, and ended amorphous only when cooled again, faster."]}, "run_times": ["melt and quench on a learned NEP in LAMMPS, and an anneal on PET-MAD-S 1.6, 6 runs (100 atoms): 665 to 839 s each on 4 vCPUs (Intel Xeon).", "r²SCAN+rVV10 relaxation, perturbation theory with a field and Allen–Feldman sums in our DFT code, 5 runs (100 atoms): 1,225 to 1,435 s each on 16 vCPUs (AMD EPYC).", "r²SCAN+rVV10 relaxation, perturbation theory and Allen–Feldman sums in our DFT code (100 atoms): 1,105 s on 16 vCPUs (AMD EPYC)."]}